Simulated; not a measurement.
{"step": "Al(N(CH3)2)Cl* → AlCl* + N(CH3)2*", "face": "Al₃Ti(110)", "about": "Part of a network of reactions for the thermal atomic layer deposition of Al3Ti on itself. The slab was cut from the crystal at rev-vdW-DF2's lattice (a = 3.833, c = 8.610 Å), and is 8.1 Å thick, with its lowest 57% of atoms held and Al outermost. In rev-vdW-DF2 it had the lowest surface energy of 23 endings of 9 low-index faces that aren't polar, each in its smallest cell, at chemical potentials midway between those of the film's equilibria with its two neighbouring solids. In rev-vdW-DF2's tests of this slab with Cl, CO and an adatom, a finer k-mesh than the energies' moved an energy of adsorption by up to 0.03 eV (1.9%), a wider cell (where the site was the same) by 0.007 eV (0.5%), and more held layers by 0.07 eV (4.5%), where the percentages are of those energies' mean size.", "method": "Plane-wave PAW DFT in our DFT code. rev-vdW-DF2 made the structures and vibrations, from starts that learned potentials proposed, and r²SCAN+rVV10, optB88-vdW and RPBE are single points on those structures. optB88-vdW is close kin to rev-vdW-DF2, so their agreement shows little, and RPBE has no dispersion, so it binds large fragments too weakly. A star marks what is adsorbed. Each fragment is alone in its cell on a clean face, where a film that grows is crowded and rough. Energies are electronic, with no zero-point energy unless they say so. The slab is Al66Ti18, with its lowest 48 atoms held, in a cell of 1.40 nm² by 25 Å, with a dipole correction. Its k-mesh is 2×2 shifted for structures and 3×3 shifted for energies, which are extrapolated from a Gaussian smearing of 0.2 eV. Each energy had a search for lower electronic states. rev-vdW-DF2's also tested for a magnet, and the other methods have spin only where it found one. Wavenumbers are with the slab held still, so by the reduced mass the stretch of a bond to one of its atoms is too low, by up to about half where that atom is much the lighter. Reactants and products are each at their lowest found, and apart, from runs that aren't among those timed here. Atoms count as bonded within 1.22 times the sum of their covalent radii plus 0.1 Å, and hollows of different stacking aren't told apart.", "search": "The learned potential PET-MAD began 18 scans and 40 guesses with the bonds half made, and refined the lowest, which it also tried at 24 other places. Another learned potential climbed from 32 copies of the lowest tops. DFT tried 2 of the lowest paths, and a lower one may exist. Moves between sites and conformers are taken to be faster than the step. One calculator jumped between all these structures, which is the likely cause of any warning on its trajectory's energy.", "known_errors": ["Against 15 barriers of small molecules on Ru, Rh, Ir and NiAl, derived from measurements (three are those of functionals that match molecular beams, one of them RPBE), the mean absolute error was 0.41 eV (46% of the mean size) in rev-vdW-DF2, 0.50 (55%) in r²SCAN+rVV10, 0.35 (39%) in optB88-vdW and 0.16 (18%) in RPBE. On average rev-vdW-DF2 put the 7 from the gas 0.56 eV (77%) too low, the 5 splittings on the surface 0.29 eV (31%) too low and the 3 recombinations 0.28 eV (22%) too high. In rev-vdW-DF2, 29 differences between them of over 0.2 eV (0.87 on average) were 58% off, and 86% had the right sign. So rev-vdW-DF2 missed our pass mark (0.2 eV and 25%, with differences under 50% off and 85% right in sign). RPBE met it. Trends between faces are barely tested. No measured case had a halogen, a precursor or a large ligand, or was on Mo or a silicide.", "In all 26 whole reactions that were checked against tabulated enthalpies (of metal halides, carbonyls and RuO₄), all four methods put the way from the gaseous precursor to the film too far uphill, by a mean 1.6 to 1.9 eV a molecule (47% to 57% of the mean size). Their spread doesn't show this error, and how it's shared among the steps is unknown.", "A random 162 steps were searched again on PET-MAD alone, about three times as hard and from another seed. In rev-vdW-DF2 its top was over 0.1 eV lower (about 14% of a typical barrier) in 24, and that much higher in 11. Only 10 of the lower ones were converged saddles that lead to the products, and those were at most 0.5 eV lower.", "As a test of the program alone, VASP made r²SCAN+rVV10 single points on the same structures for 1099 steps of smaller fragments without spin. Its barriers differed from our DFT code's by a mean 0.004 eV (0.6% of their mean size), and by at most 0.03."], "outcome": "The top is a saddle that was converged on DFT's forces, with a negative curvature along its mode. DFT relaxations from its two sides gave the structures before and after it. Those could stop at 0.05 eV/Å, so either may be a shelf and no true minimum.", "top_above_the_reactants_eV": {"rev-vdW-DF2": 0.97, "r²SCAN+rVV10": 1.05, "optB88-vdW": 0.98, "RPBE": 0.91, "range": "0.14 eV, 14% of their mean size (0.08 eV without RPBE)"}, "reaction_energy_eV": {"rev-vdW-DF2": 0.44, "r²SCAN+rVV10": 0.47, "optB88-vdW": 0.46, "RPBE": 0.37, "range": "0.10 eV, 23% of their mean size (0.03 eV without RPBE)", "signs": "agree"}, "rates": {"about": "By transition-state theory, at kT/h over the highest in free energy of the top and the two sides, with no tunnelling, diffusion or count of equivalent paths. Where two fragments meet, a constant is per site, and is to be multiplied by both coverages. The adsorbate's atoms vibrate harmonically on a rigid slab, with imaginary modes and those under 50 cm⁻¹ raised to that, which understates the entropy of what is loosely bound.", "°C": [200, 300, 400], "forward": {"rev-vdW-DF2_zero_point_change_to_the_top_eV": -0.04, "rev-vdW-DF2_prefactor_over_the_top_at_300_°C_per_s": "1.8e+13", "log10_rate_constant_per_s": {"rev-vdW-DF2": [3.3, 5.1, 6.4], "r²SCAN+rVV10": [2.5, 4.4, 5.8], "optB88-vdW": [3.3, 5.1, 6.3], "RPBE": [4.0, 5.7, 6.8], "range": [1.5, 1.3, 1.0], "range_without_RPBE": [0.8, 0.7, 0.6]}}, "backward": {"rev-vdW-DF2_zero_point_change_to_the_top_eV": -0.03, "rev-vdW-DF2_prefactor_over_the_top_at_300_°C_per_s": "9.0e+12", "log10_rate_constant_per_s": {"rev-vdW-DF2": [7.6, 8.5, 9.2], "r²SCAN+rVV10": [7.0, 8.1, 8.8], "optB88-vdW": [7.7, 8.6, 9.3], "RPBE": [7.5, 8.5, 9.2], "range": [0.7, 0.5, 0.5], "range_without_RPBE": [0.7, 0.5, 0.5]}}}, "in_rev-vdW-DF2": {"apart": {"Al(N(CH3)2)Cl*": "Al to 4 Al and 1 Ti; N to 1 Al", "AlCl*": "Al to 4 Al and 1 Ti", "N(CH3)2*": "N to 2 Al"}, "along_the_path": {"before": {"eV_against_the_top_on_the_structures_mesh": -0.97, "parting_Al1–N6_Å": 1.97, "bonded": "Al to 4 Al and 1 Ti; N to 1 Al"}, "top": {"eV_against_the_top_on_the_structures_mesh": 0.0, "parting_Al1–N6_Å": 3.02, "bonded": "Al to 4 Al and 1 Ti; N to 1 Al"}, "after": {"eV_against_the_top_on_the_structures_mesh": -0.57, "parting_Al1–N6_Å": 3.85, "bonded": "Al to 4 Al and 1 Ti; N to 2 Al"}}, "at_the_top": {"bonds_to_the_slab_Å": {"Al1–Ti(s)": [2.54], "Al1–Al(s)": [2.8, 2.86, 2.87, 3.03], "N6–Al(s)": [1.88]}, "own_bonds_Å": {"C2–N6": 1.46, "N6–C7": 1.46, "Al1–Cl11": 2.13}, "bader_charge_e": -0.99, "bader_charges_e": {"Al1": 0.59, "C2": 0.32, "N6": -1.38, "C7": 0.31, "Cl11": -0.81}, "work_function_eV": {"clean": 4.3, "with_it": 4.35}, "d_band_centre_of_the_bonded_atoms_when_clean_eV": 1.23, "largest_move_of_a_slab_atom_Å": 0.16, "wavenumbers_cm-1": "142i 43 53 70 113 119 143 173 177 212 233 261 272 482 516 924 1036 1066 1110 1127 1222 1386 1405 1411 1422 1440 1460 2866 2873 2908 2916 2962 2974", "structure_Å": "Al1 0.00 0.00 1.26; C2 2.05 -3.09 2.82; H3 1.62 -3.94 2.26; H4 3.01 -3.41 3.25; H5 1.36 -2.85 3.65; N6 2.22 -1.93 1.94; C7 2.85 -0.83 2.65; H8 3.86 -1.11 3.02; H9 2.98 0.04 1.99; H10 2.26 -0.52 3.53; Cl11 -0.55 0.11 3.32; Ti(s) 0.23 0.05 -1.27; Al(s) -1.18 -2.18 -0.04; Al(s) 1.62 2.22 -0.01; Al(s) 1.65 -2.08 0.15; Al(s) -1.17 2.27 -0.04"}}, "run_times": ["a search for a fragment's poses with the learned potential PET-MAD (95 atoms): 633 s on 16 vCPUs (AMD EPYC).", "a search for a step's saddles with the learned potential PET-MAD (95 atoms): 601 s on 16 vCPUs (AMD EPYC).", "rev-vdW-DF2 search for a saddle and its ends in our DFT code, with the learned potential PET-MAD choosing the steps (95 atoms): 610 s on 16 vCPUs (AMD EPYC).", "rev-vdW-DF2 relaxation of a slab in our DFT code (84 atoms): 22 s on 16 vCPUs (AMD EPYC).", "rev-vdW-DF2 single point on a slab in our DFT code, with a search for lower electronic states, 3 runs (84 to 95 atoms): 16 to 231 s each on 16 vCPUs (AMD EPYC).", "r²SCAN+rVV10 single point on a slab in our DFT code, with a search for lower electronic states, 2 runs (84 to 95 atoms): 87 to 432 s each on 16 vCPUs (AMD EPYC, Intel Xeon).", "optB88-vdW single point on a slab in our DFT code, with a search for lower electronic states, 2 runs (84 to 95 atoms): 23 to 42 s each on 16 vCPUs (AMD EPYC).", "RPBE single point on a slab in our DFT code, with a search for lower electronic states, 2 runs (84 to 95 atoms): 21 to 46 s each on 16 vCPUs (AMD EPYC).", "searches for saddles and their ends with a learned potential, and not DFT (95 atoms): 52 s on one shared H100.", "rev-vdW-DF2 force constants of an adsorbate by finite differences in our DFT code, 2 runs (95 atoms): 419 to 591 s each on 16 vCPUs (AMD EPYC, Intel Xeon)."]}